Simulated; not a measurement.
{"material": "Y₅Si₃ on InGaP₂(001)", "family": "metallic compounds on III–V and II–VI semiconductors", "design": {"semiconductor": "InGaP2", "face": "(001)", "contact": "Y5Si3"}, "name": "Y₅Si₃ on InGaP₂(001)", "semiconductor": "InGaP2", "semiconductor_face": "(001)", "contact": "Y5Si3", "contact_structure": "Mn₅Si₃ type", "contact_space_group": "P6_3/mcm", "spin": "none, so any magnetic order is left out", "terminating_element": null, "segregated_element": null, "method": "Periodic cells of alternating semiconductor and contact, each with two interfaces and its own orientation of the contact, which takes the strain. The learned potential PET-MAD chose each cell's endings and arrangement. Our DFT code then relaxed all but the semiconductor's middle in r²SCAN (PAW, 480 eV). A barrier joins r²SCAN's Fermi level to the bulk's HSE06 band edges through the electrostatic potential in that middle, with spin–orbit coupling in the valence edge. It and the interface energy are means of the cell's two interfaces. The interface energy is against the bulk semiconductor and the strained contact, whose strain energy is the learned potential's, at the chemical potentials given, which are in the middle of any range that is left free, and against the pure element for any added atoms. That with no reservoir has each cell at the potentials that favour it least, of those that the two crystals allow with the difference between the two mixed elements held as given. A relaxation has settled once its forces are under 0.12 eV/Å and the next step promises under 0.03 eV, or once they are under 0.35 eV/Å and two steps have gained under 0.03 eV.", "check_against_measurements": {"summary": "This method failed its comparison with measurements on such contacts. Against 47 published barriers of cleanly laid contacts on III–V crystals, nearly all pure metals and two on an antimony-covered face, it was 0.30 eV off (root mean square), and 0.19 eV too low on average. The difference between two contacts on one crystal was 0.22 eV off, which is worse than the 0.17 eV of predicting none, though the difference between two semiconductors under one metal did beat that. These compounds, the ordered alloys and interface energies are unchecked. So these values are this method's, and aren't known to be a real contact's.", "properties": {}}, "notes": ["every interface is clean and at 0 K; the search lets the outer 3 to 4 Å of each crystal mix, which for a reactive metal can take up most or all of the contact, as that may be only 11 Å thick", "the search is short and can miss the lowest arrangement, and the barriers have no image lowering or band bending", "the k-mesh is shifted to leave out the zone's centre, so states at a band's very edge aren't sampled; a negative barrier means that the Fermi level lies in the band, and its size is rough", "VASP supplied the band edges' small steps from the k-mesh to the true extrema, and the spin–orbit shift", "the two mixed elements' chemical potentials differ as the energies of formation of InP and GaP do, or as nearly as the contact allows", "InGaP₂ is an ordered crystal, which stands for the alloy with equal parts"], "caution": "Some of these results are doubtful; see the notes after them.", "electron_barrier_eV": 0.73, "hole_barrier_eV": 1.0, "hse06_band_gap_eV": 1.73, "interface_energy_J_per_m2": -1.18, "interface_energy_with_no_reservoir_J_per_m2": -0.22, "values_are": "means over the cells", "cells_without_a_result": 0, "barrier_standard_error_eV": 0.2, "barrier_standard_error_is": "from the difference between a cell's two interfaces", "chemical_potentials_against_the_elements_eV": {"In": -0.35, "Ga": -0.64, "P": -0.35, "Y": -0.65, "Si": -1.08}, "cells": [{"contact_face": "(10-10)", "contact_strains_percent": [-5.3, -6.2], "area_angstrom2": 96.1, "formula": "Ga24In24P58Si16Y39", "electron_barrier_eV": 0.73, "hole_barrier_eV": 1.0, "interface_energy_J_per_m2": -1.18, "rough_electron_barriers_at_the_semiconductors_upper_and_lower_faces_from_the_field_in_its_middle_eV": [0.53, 0.93], "k_mesh": [4, 2, 1], "largest_force_eV_per_angstrom": 0.084, "relaxation_settled": true, "thickest_mixed_layer_angstrom": 5.4, "contact_atoms": 55, "contact_atoms_over_3.6_angstrom_from_the_semiconductors": 27, "structure_from_the_learned_potential": {"lattice_angstrom": [[8.004, 0.0, 0.0], [0.0, 12.006, 0.0], [2.554, -4.443, 39.223]], "species": ["Si", "Y", "Si", "Y", "Y", "P", "Si", "Y", "Si", "Y", "Y", "Y", "P", "P", "Y", "P", "P", "Y", "Y", "P", "P", "P", "Y", "Y", "In", "In", "In", "In", "In", "In", "P", "P", "P", "P", "P", "P", "Ga", "Ga", "Ga", "Ga", "Ga", "Ga", "P", "P", "P", "P", "P", "P", "In", "In", "In", "In", "In", "In", "P", "P", "P", "P", "P", "P", "Ga", "Ga", "Ga", "Ga", "Ga", "Ga", "P", "P", "P", "P", "P", "P", "In", "In", "In", "In", "In", "In", "P", "P", "P", "P", "P", "P", "Ga", "Ga", "Ga", "Ga", "Ga", "Ga", "P", "P", "P", "P", "P", "P", "In", "In", "In", "In", "In", "In", "P", "P", "P", "P", "P", "P", "Ga", "Ga", "Ga", "Ga", "Ga", "Ga", "P", "Y", "P", "Y", "P", "P", "Y", "P", "Y", "Y", "P", "Y", "Y", "P", "P", "Y", "Y", "Si", "Si", "Y", "Y", "Si", "Si", "Y", "Y", "Y", "Y", "Y", "Y", "Y", "Y", "Si", "Si", "Si", "Si", "Si", "Si", "Si", "Si", "Y", "Y", "Y", "Y", "Y", "Y", "Y", "Y"], "cartesian_positions_angstrom": [[0.926, 2.236, -16.348], [-0.45, 11.532, -16.12], [2.371, 0.217, -15.971], [3.434, 8.062, -16.065], [3.796, 2.828, -16.023], [5.366, 9.954, -15.877], [0.617, 8.413, -16.123], [0.072, 5.285, -16.042], [5.21, 5.543, -15.48], [6.332, 7.942, -14.125], [4.521, 11.606, -13.776], [1.363, 10.03, -13.504], [7.231, 0.128, -13.349], [4.097, 2.666, -13.292], [1.503, 1.923, -13.386], [0.794, 4.654, -13.546], [3.605, 8.565, -13.403], [3.239, 5.671, -13.107], [6.335, 4.059, -12.771], [6.84, 10.128, -12.379], [5.666, 6.494, -11.825], [2.42, -0.275, -11.559], [4.72, 8.873, -10.923], [7.825, -0.042, -10.478], [4.655, 0.122, -10.268], [1.853, 9.377, -9.762], [2.11, 6.139, -10.13], [1.999, 2.67, -10.166], [6.009, 2.654, -9.749], [6.073, 5.529, -9.555], [7.722, 9.994, -8.478], [4.011, 10.024, -8.412], [0.061, 1.932, -8.355], [3.873, 2.074, -8.364], [0.19, 5.995, -8.334], [3.974, 6.054, -8.27], [-0.031, -0.083, -7.036], [0.074, 3.991, -7.02], [-0.0, 8.022, -7.056], [3.937, 12.02, -7.034], [3.994, 4.063, -6.969], [4.056, 8.052, -6.991], [5.96, 0.001, -5.739], [6.041, 3.993, -5.735], [6.043, 8.01, -5.704], [1.96, 11.995, -5.72], [2.017, 3.987, -5.676], [2.01, 8.032, -5.734], [6.003, 10.005, -4.164], [6.003, 2.001, -4.164], [6.003, 6.003, -4.164], [2.001, 10.005, -4.164], [2.001, 2.001, -4.164], [2.001, 6.003, -4.164], [8.004, 10.005, -2.616], [0.0, 2.001, -2.616], [0.0, 6.003, -2.616], [4.002, 10.005, -2.616], [4.002, 2.001, -2.616], [4.002, 6.003, -2.616], [0.0, 0.0, -1.308], [0.0, 4.002, -1.308], [0.0, 8.004, -1.308], [4.002, 12.006, -1.308], [4.002, 4.002, -1.308], [4.002, 8.004, -1.308], [6.003, 0.0, 0.0], [6.003, 4.002, 0.0], [6.003, 8.004, 0.0], [2.001, 12.006, 0.0], [2.001, 4.002, 0.0], [2.001, 8.004, 0.0], [6.003, 10.005, 1.549], [6.003, 2.001, 1.549], [6.003, 6.003, 1.549], [2.001, 10.005, 1.549], [2.001, 2.001, 1.549], [2.001, 6.003, 1.549], [8.004, 10.005, 3.098], [0.0, 2.001, 3.098], [0.0, 6.003, 3.098], [4.002, 10.005, 3.098], [4.002, 2.001, 3.098], [4.002, 6.003, 3.098], [0.0, 0.0, 4.406], [0.0, 4.002, 4.406], [0.0, 8.004, 4.406], [4.002, 12.006, 4.406], [4.002, 4.002, 4.406], [4.002, 8.004, 4.406], [6.02, -0.08, 5.764], [6.025, 3.97, 5.728], [5.99, 8.031, 5.773], [1.991, 11.981, 5.691], [1.995, 4.042, 5.678], [1.994, 8.039, 5.68], [2.08, 2.02, 7.142], [1.994, 6.056, 7.201], [5.821, 5.978, 7.25], [6.184, 1.944, 7.261], [1.909, 10.002, 7.272], [5.988, 9.982, 7.465], [4.088, 1.825, 8.62], [7.951, 6.317, 8.684], [3.836, 9.801, 8.904], [0.229, 2.042, 8.893], [3.856, 5.817, 8.882], [0.046, 10.234, 9.04], [7.868, 4.235, 9.59], [3.571, 11.927, 9.85], [3.927, 3.66, 10.017], [0.423, 8.19, 10.207], [1.093, 0.124, 10.404], [2.963, 8.441, 10.746], [6.075, 4.011, 10.967], [5.132, 6.522, 11.239], [5.151, 11.446, 11.552], [0.039, 2.417, 12.06], [2.654, 3.342, 12.064], [7.008, 8.159, 12.246], [7.632, 10.87, 12.682], [2.16, 9.878, 12.772], [1.535, 7.059, 12.904], [2.951, 0.608, 12.904], [5.745, 1.035, 12.909], [4.685, 9.266, 13.389], [5.089, 3.717, 13.478], [7.765, 4.7, 13.637], [4.035, 6.332, 14.006], [6.514, 6.826, 15.029], [2.025, 4.13, 15.108], [1.143, 1.023, 15.215], [6.964, 9.97, 15.436], [1.815, 9.988, 15.454], [6.28, 0.869, 15.491], [7.199, 3.891, 15.648], [1.084, 7.101, 15.776], [3.279, 7.015, 17.232], [3.131, 1.032, 17.175], [5.069, 10.018, 17.37], [5.137, 3.968, 17.378], [0.006, 8.491, 18.071], [0.229, 2.494, 17.998], [0.124, 11.5, 18.038], [0.165, 5.508, 18.063], [5.692, 6.903, 18.479], [5.663, 1.027, 18.339], [2.519, 9.947, 18.367], [2.585, 4.056, 18.292], [6.636, 10.076, 20.188], [6.52, 3.942, 20.101], [1.671, 7.065, 20.132], [1.672, 0.95, 20.096], [4.123, 11.475, 20.315], [4.061, 5.479, 20.53], [4.219, 8.491, 20.375], [3.998, 2.529, 20.339], [7.088, 7.046, 21.268], [7.047, 1.01, 20.995], [1.22, 10.025, 21.133], [1.024, 3.97, 21.271]]}, "structure_relaxed_in_r2scan": {"lattice_angstrom": [[8.004, 0.0, 0.0], [0.0, 12.006, 0.0], [2.549, -4.44, 39.219]], "species": ["Si", "Y", "Si", "Y", "Y", "P", "Si", "Y", "Si", "Y", "Y", "Y", "P", "P", "Y", "P", "P", "Y", "Y", "P", "P", "P", "Y", "Y", "In", "In", "In", "In", "In", "In", "P", "P", "P", "P", "P", "P", "Ga", "Ga", "Ga", "Ga", "Ga", "Ga", "P", "P", "P", "P", "P", "P", "In", "In", "In", "In", "In", "In", "P", "P", "P", "P", "P", "P", "Ga", "Ga", "Ga", "Ga", "Ga", "Ga", "P", "P", "P", "P", "P", "P", "In", "In", "In", "In", "In", "In", "P", "P", "P", "P", "P", "P", "Ga", "Ga", "Ga", "Ga", "Ga", "Ga", "P", "P", "P", "P", "P", "P", "In", "In", "In", "In", "In", "In", "P", "P", "P", "P", "P", "P", "Ga", "Ga", "Ga", "Ga", "Ga", "Ga", "P", "Y", "P", "Y", "P", "P", "Y", "P", "Y", "Y", "P", "Y", "Y", "P", "P", "Y", "Y", "Si", "Si", "Y", "Y", "Si", "Si", "Y", "Y", "Y", "Y", "Y", "Y", "Y", "Y", "Si", "Si", "Si", "Si", "Si", "Si", "Si", "Si", "Y", "Y", "Y", "Y", "Y", "Y", "Y", "Y"], "cartesian_positions_angstrom": [[0.947, 2.214, -16.36], [-0.47, 11.514, -16.136], [2.345, 0.216, -15.971], [3.424, 7.974, -16.057], [3.799, 2.826, -15.979], [5.318, 9.932, -15.878], [0.627, 8.438, -16.147], [0.12, 5.296, -16.051], [5.242, 5.515, -15.484], [6.34, 7.917, -14.14], [4.517, 11.632, -13.807], [1.397, 10.032, -13.574], [7.22, 0.087, -13.357], [4.072, 2.638, -13.238], [1.47, 1.898, -13.427], [0.808, 4.635, -13.561], [3.615, 8.532, -13.408], [3.224, 5.653, -13.04], [6.328, 4.104, -12.82], [6.916, 10.087, -12.411], [5.691, 6.527, -11.801], [2.432, -0.339, -11.552], [4.769, 8.924, -10.938], [7.835, -0.014, -10.513], [4.674, 0.111, -10.292], [1.858, 9.322, -9.733], [2.063, 6.128, -10.127], [1.996, 2.697, -10.242], [6.059, 2.664, -9.832], [6.047, 5.53, -9.543], [7.725, 10.015, -8.491], [3.998, 10.013, -8.387], [0.09, 1.943, -8.352], [3.887, 2.075, -8.408], [0.173, 5.999, -8.321], [3.941, 6.043, -8.26], [-0.033, -0.066, -7.038], [0.065, 3.983, -7.026], [-0.026, 8.028, -7.067], [3.934, 12.022, -7.054], [3.986, 4.052, -6.98], [4.034, 8.041, -6.99], [5.957, 0.004, -5.733], [6.033, 3.993, -5.734], [6.026, 8.016, -5.701], [1.961, 12.001, -5.719], [2.013, 3.989, -5.669], [1.989, 8.026, -5.725], [6.003, 10.005, -4.164], [6.003, 2.001, -4.164], [6.003, 6.003, -4.164], [2.001, 10.005, -4.164], [2.001, 2.001, -4.164], [2.001, 6.003, -4.164], [8.004, 10.005, -2.616], [0.0, 2.001, -2.616], [0.0, 6.003, -2.616], [4.002, 10.005, -2.616], [4.002, 2.001, -2.616], [4.002, 6.003, -2.616], [0.0, 0.0, -1.308], [0.0, 4.002, -1.308], [0.0, 8.004, -1.308], [4.002, 12.006, -1.308], [4.002, 4.002, -1.308], [4.002, 8.004, -1.308], [6.003, 0.0, 0.0], [6.003, 4.002, 0.0], [6.003, 8.004, 0.0], [2.001, 12.006, 0.0], [2.001, 4.002, 0.0], [2.001, 8.004, 0.0], [6.003, 10.005, 1.549], [6.003, 2.001, 1.549], [6.003, 6.003, 1.549], [2.001, 10.005, 1.549], [2.001, 2.001, 1.549], [2.001, 6.003, 1.549], [8.004, 10.005, 3.098], [0.0, 2.001, 3.098], [0.0, 6.003, 3.098], [4.002, 10.005, 3.098], [4.002, 2.001, 3.098], [4.002, 6.003, 3.098], [0.0, 0.0, 4.406], [0.0, 4.002, 4.406], [0.0, 8.004, 4.406], [4.002, 12.006, 4.406], [4.002, 4.002, 4.406], [4.002, 8.004, 4.406], [6.019, -0.074, 5.762], [6.026, 3.975, 5.732], [5.987, 8.036, 5.774], [1.988, 11.988, 5.694], [1.996, 4.056, 5.682], [1.993, 8.045, 5.684], [2.084, 2.034, 7.144], [1.986, 6.066, 7.222], [5.815, 5.985, 7.268], [6.178, 1.949, 7.272], [1.898, 10.008, 7.282], [5.988, 9.99, 7.477], [4.084, 1.823, 8.62], [7.941, 6.33, 8.708], [3.833, 9.793, 8.889], [0.22, 2.054, 8.874], [3.843, 5.82, 8.902], [0.038, 10.244, 9.045], [7.839, 4.247, 9.594], [3.539, 11.919, 9.851], [3.914, 3.656, 10.016], [0.425, 8.217, 10.239], [1.075, 0.138, 10.373], [2.972, 8.45, 10.74], [6.037, 3.985, 10.985], [5.185, 6.539, 11.239], [5.164, 11.462, 11.534], [0.044, 2.431, 12.054], [2.682, 3.289, 12.058], [7.026, 8.175, 12.278], [7.652, 10.874, 12.682], [2.186, 9.868, 12.754], [1.536, 7.043, 12.929], [2.989, 0.605, 12.985], [5.752, 1.028, 12.901], [4.715, 9.319, 13.472], [5.115, 3.757, 13.533], [7.786, 4.726, 13.601], [4.003, 6.334, 14.075], [6.505, 6.819, 15.052], [2.042, 4.075, 15.093], [1.094, 1.02, 15.195], [6.999, 9.953, 15.432], [1.831, 10.009, 15.436], [6.235, 0.872, 15.477], [7.233, 3.918, 15.634], [1.064, 7.125, 15.792], [3.324, 6.969, 17.127], [3.1, 1.015, 17.14], [5.112, 10.009, 17.357], [5.183, 3.915, 17.348], [0.046, 8.486, 18.096], [0.27, 2.47, 18.005], [0.122, 11.506, 18.055], [0.149, 5.497, 18.065], [5.694, 6.915, 18.429], [5.65, 1.036, 18.3], [2.533, 9.97, 18.337], [2.602, 4.071, 18.199], [6.635, 10.038, 20.216], [6.51, 3.935, 20.087], [1.654, 7.015, 20.142], [1.666, 0.933, 20.138], [4.126, 11.469, 20.302], [4.071, 5.469, 20.505], [4.182, 8.491, 20.317], [3.954, 2.543, 20.312], [7.044, 7.057, 21.269], [7.036, 1.012, 20.99], [1.24, 10.023, 21.15], [1.008, 3.988, 21.277]]}}], "notes_on_the_results": {"notes": ["in cell 1 the two interfaces together are rich in the semiconductor's anions, as the search could choose among a face's endings and add atoms; a real contact with fewer to draw on could have another barrier", "in its cell the two crystals have mixed, so the interface isn't abrupt: the barrier there is that of the mixed layer found, and not of the contact's own crystal and face, and the interface energy includes the heat of that reaction, as far as this thin cell and short search let it go", "the search could add or remove atoms at the chemical potentials given, as if from a reservoir, and the interface energy includes what that gained; had the two crystals been their only source, with pure elements left over or the alloy's proportions shifted, the same cells would give −0.22 J/m², or less if those elements reacted in turn", "along (001) this ordered alloy is a stack of pure planes, and the search tried only three of each face's four endings, so which parent compound's layer meets the contact, and a surplus of up to a plane, may come from that limit or from only a slight preference"]}, "run_times": ["structure search with the learned potential PET-MAD (161 atoms): 957 s on 16 vCPUs (AMD EPYC).", "r²SCAN relaxation in our DFT code (161 atoms): 379 s on 16 vCPUs (Intel Xeon).", "r²SCAN single point in our DFT code (161 atoms): 721 s on 16 vCPUs (AMD EPYC)."]}